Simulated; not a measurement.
{"formula": "C5H4O2", "space_group": "Pna2_1", "property": "orbital make-up of the electronic states", "method": {"name": "r²SCAN+rVV10, with Löwdin's projections of the states", "program": "our DFT code", "known_error": "In our tests on 61 crystals, our DFT code and VASP agreed within 0.05 eV on a centre and 1 point on a share nine times in ten, but another choice of orbitals often changes a share by 10 to 60% of itself, and typically moves a centre by 0.1 eV, or by 0.3 for an early metal's d and 0.7 for a metal's p."}, "notes": ["Our DFT code projects the states on free atoms' orbitals, made orthogonal by Löwdin's method, and our own script averages over energy, so counts and shares are approximate.", "A shell's centre is the mean energy of the middle 80% of its filled states, over all its element's atoms, and its marks are the means around their 10% and 90% points. Its count includes its share of the bonds, so a formally empty shell has one too.", "What a shell has below the lowest energy that is counted, as in the 2s bands of N, O and F, is left out, so its count can be short.", "Energies are from the valence-band top, and states are counted down to −12 eV. A shell may have gaps between its marks, so its centre is a mean and needn't be a level. Weight in a distant band can pull a mark far out, and the centre too.", "The shares of the highest filled and the lowest empty state are means over any states that are degenerate with them. Those within 0.3 eV can differ, since a flatter band nearby can outweigh that state.", "The rest of the states lies in shells that aren't named, such as most elements' outer s, or in no orbital, as between the atoms.", "The remaining notes are on the crystal's structure and ground state.", "In a crystal of molecules, the gap in r²SCAN+rVV10 was typically 35 to 45% narrower than by G₀W₀ in our tests."], "caution": "The crystal's structure or ground state is in some doubt; see the notes after the results.", "values": {"filled_shells": {"C 2p": {"electrons_per_atom": 2.7, "centre_eV": -5.07, "lower_mark_eV": -9.9, "upper_mark_eV": -0.9}, "H 1s": {"electrons_per_atom": 0.7, "centre_eV": -5.91, "lower_mark_eV": -10.0, "upper_mark_eV": -3.2}, "O 2p": {"electrons_per_atom": 4.5, "centre_eV": -4.02, "lower_mark_eV": -8.8, "upper_mark_eV": -0.7}}, "shares_within_0.3_eV_of_the_valence_band_top_percent": {"C 2p": 69, "O 2p": 30, "the rest": 1}, "shares_within_0.3_eV_of_the_conduction_band_bottom_percent": {"C 2p": 80, "O 2p": 16, "the rest": 4}, "shares_of_the_highest_filled_state_percent": {"C 2p": 68, "O 2p": 31, "the rest": 1}, "shares_of_the_lowest_empty_state_percent": {"C 2p": 81, "O 2p": 14, "the rest": 5}}, "structure": {"cell": {"a": 19.079, "b": 3.751, "c": 5.834}, "sites": [["C", "4a", 0.0631, 0.1691, 0], ["C", "4a", 0.0838, 0.3462, 0.1918], ["C", "4a", 0.1125, 0.0772, 0.8255], ["C", "4a", 0.1548, 0.4475, 0.2215], ["C", "4a", 0.2004, 0.3724, 0.0516], ["H", "4a", 0.0093, 0.0858, 0.9764], ["H", "4a", 0.0461, 0.4109, 0.3244], ["H", "4a", 0.1714, 0.5867, 0.374], ["H", "4a", 0.2554, 0.4426, 0.0508], ["O", "4a", 0.1026, 0.9033, 0.6523], ["O", "4a", 0.181, 0.1998, 0.8595]], "relaxed_in": "r²SCAN+rVV10", "starting_structure": "a measured one from the Crystallography Open Database"}, "ground_state": {"method": "r²SCAN+rVV10", "program": "our DFT code", "energy_above_hull_meV_per_atom": 294, "magnetic_order": "none"}, "notes_on_the_results": {"notes": ["The remaining notes are on the crystal's structure and ground state.", "Its volume ends 5% smaller than in the measured structure from which it began. The calculation leaves out thermal and zero-point expansion.", "Another structure of this formula, one from the Materials Project in space group P-1, whose strongest bonds, judged by their lengths, form chains, lies 71 meV per atom below the crystal."]}, "run_times": {"this_property": ["Our DFT code, r²SCAN+rVV10 single point with density of states (44 atoms, 105 k-points, 450-point k-mesh for the density of states): 76 s on 16 vCPUs (AMD EPYC)."]}}